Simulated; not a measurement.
{"formula": "La2In3Sn", "space_group": "Pmm2", "property": "plasma frequency and Fermi velocity", "method": {"name": "r²SCAN", "program": "The DFT code and BoltzTraP2 26.3.1", "known_error": "In our tests on 28 metals, its plasma frequencies missed the measured ones by 13% in the median and were mostly too high, most of all in the magnets Fe and FeSn, at 1.7 and 2.6 times the measured."}, "notes": ["BoltzTraP2 interpolated the bands from 504 irreducible k-points. The sums over the Fermi surface are at 300 K, without spin–orbit coupling. The plasma frequency is Drude's, unscreened. All electrons are taken to have one mean free path λ, which isn't calculated. Correlations that make electrons heavier are left out."], "values": {"plasma_frequency_eV": 3.24, "rms_fermi_velocity_1e5_m_per_s": 5.23, "resistivity_times_mean_free_path_1e-16_ohm_m2": 25.7, "lowest_plasma_frequency_eV": 2.75, "highest_plasma_frequency_eV": 3.54, "resistivity_times_mean_free_path_along_best_axis_1e-16_ohm_m2": 21.9, "resistivity_times_mean_free_path_along_worst_axis_1e-16_ohm_m2": 33.4}, "structure": {"cell": {"a": 4.471, "b": 4.777, "c": 8.264}, "sites": [["La", "1a", 0, 0, 0], ["La", "1b", 0, 0.5, 0.4901], ["In", "1c", 0.5, 0, 0.3335], ["In", "1c", 0.5, 0, 0.665], ["In", "1d", 0.5, 0.5, 0.8238], ["Sn", "1d", 0.5, 0.5, 0.1592]], "relaxed_in": "r²SCAN", "starting_structure": "a calculated one from the Alexandria database"}, "ground_state": {"method": "r²SCAN", "program": "dft", "energy_above_hull_meV_per_atom": 63, "magnetic_order": "none"}, "notes_on_the_results": {"notes": ["The plasma frequency is 3.54 eV along b, 3.39 along c and 2.75 along a, with a root mean square of 3.24. On their own k-mesh, these sums have 0.43 states per eV and atom at the Fermi level.", "The resistivity times λ is 21.9 × 10⁻¹⁶ Ω m² along b, 24.4 along c and 33.4 along a, with a harmonic mean of 25.7."]}, "run_times": {"this_property": ["r²SCAN single point with band energies (6 atoms, 240 k-points, bands at 80 k-points): 29 s on 4 vCPUs (AMD EPYC).", "r²SCAN single point with band energies, 4 runs (6 atoms, 240 k-points): from 12 s (bands at 210 k-points) to 18 s (bands at 320 k-points) on 16 vCPUs (AMD EPYC), summing to 63 s.", "BoltzTraP2, band interpolation and Boltzmann transport, 3 runs (6 atoms, 5 bands): from 4 s (210 irreducible k-points) to 6 s (504 irreducible k-points) on 4 vCPUs (AMD EPYC), summing to 15 s.", "Together these used 20 vCPU-minutes."]}}